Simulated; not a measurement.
{"material": "Aea2 Si₂CN₄(100) on Pnma GeSe(100)", "family": "junctions of semiconductors and insulators", "design": {"substrate": "GeSe", "film": "Si2CN4", "fit": 1}, "method": "One abrupt interface between two stoichiometric slabs in vacuum, at 0 K, with the film strained to the substrate. Indices are on the axes of each space group's standard setting. Each crystal was relaxed beforehand in r²SCAN+rVV10 in VASP. The learned potential PET-MAD ranked its faces and endings, and with D3 chose the arrangement, and but for magnetic metals and some other magnets set the film's thinning and inner displacements and each slab's far face, which DFT holds as they are. r²SCAN+rVV10 in our DFT code (PAW, 480 eV, dipole correction) relaxed up to 6 Å on each side of the interface, and the same atoms of each slab alone, for up to three pairs of endings. The values are those of the pair with the highest work of separation less the cost of its two cuts, which is the potential's less what the bare slabs gain in DFT. Band edges are those of the unstrained bulk crystals in HSE06, plus any spin–orbit shift from r²SCAN in VASP, lined up by the atoms' potentials in each slab's middle, and followed to the interface along any field there.", "check_against_measurements": {"summary": "The valence offsets were compared with published measurements on 103 pairs, whatever face was measured, and the conduction offsets on 40, many of them derived from measured gaps. They were 0.91 and 0.93 eV off (root mean square). Half of the valence offsets were within 0.38 eV, but 19 missed by over 1 eV, and the worst by 3.9 eV. Sorted afterwards, those with a face that is said to be made neutral by a partly filled plane, or with a warning of a field, did no better than predicting no change, and those with a gap of over 6 eV were about 1.2 eV off. The work and the dipole are unchecked. About a fifth of the library was added after this comparison: most of its magnets, ordered alloys and semimetals, every crystal of over 24 atoms, and those with Pr, Nd or a noble gas.", "properties": {"valence offset": {"bar": "missed, with a mean error in a change of 0.92 eV, against a bar of 0.35 and 1.76 for predicting no change", "least_change_taken_as_resolved": "0.95 eV"}, "conduction offset": {"bar": "missed, with a mean error in a change of 0.70 eV, against a bar of 0.35 and 1.42 for predicting no change", "least_change_taken_as_resolved": "0.95 eV"}}}, "known_limit": "Our DFT code often warns that a k-mesh, which is shifted off Γ, lacks the crystal's symmetry. For 107 bulk crystals with that warning, the HSE06 gaps were within 0.1 eV of VASP's. Its effect on the slabs is untested.", "warnings": ["Nothing tests how far the two crystals would react in time, or whether this interface could be grown. Other faces, endings or oxygen contents can give very different values."], "caution": "Some of these results are doubtful; see the notes after them.", "substrate": {"formula": "GeSe", "space_group": "Pnma", "lattice_lengths_A": [10.904, 3.785, 4.571], "face": "(100)", "cells_in_the_ending": 1, "outer_planes_before_relaxing": "GeSe, GeSe at 2.6 Å", "on_the_relaxed_bare_face": "each element's outermost atom lies at a depth of 0.0 Å for Ge and 0.2 Å for Se", "hse06_gap_eV": 1.33, "r2scan_rvv10_gap_without_spin_orbit_coupling_eV": 1.04, "spin_orbit_coupling_included": true, "bare_ionisation_energy_eV": 4.96, "bare_electron_affinity_eV": 3.63}, "film": {"formula": "Si2CN4", "space_group": "Aea2", "lattice_lengths_A": [5.447, 13.937, 4.835], "face": "(100)", "cells_in_the_ending": 1, "outer_planes_before_relaxing": "SiN, CN₂ at 0.7 Å, SiN at 1.3 Å, SiN at 2.8 Å", "on_the_relaxed_bare_face": "each element's outermost atom lies at a depth of 0.0 Å for N, 0.5 Å for Si and 0.5 Å for C", "note": "The lattice lengths are the unstrained crystal's, and the bare levels the strained film's.", "hse06_gap_eV": 5.77, "r2scan_rvv10_gap_without_spin_orbit_coupling_eV": 4.9, "spin_orbit_coupling_included": false, "bare_ionisation_energy_eV": 7.75, "bare_electron_affinity_eV": 1.98}, "fit": "2 cells of Si₂CN₄(100) on 4 of GeSe(100), with [01-1] along [010], in 69.2 Å² and 178 atoms; the film is strained by +4.6% and −1.8% in the plane and −0.7% along its normal", "values": {"valence_offset_eV": -1.83, "conduction_offset_eV": 2.6, "work_of_separation_J_per_m2": 0.66, "shortest_distance_across_A": 1.95, "interface_dipole_eV": 0.96, "alignment": "straddling (type I), with the lower conduction edge in GeSe and the higher valence edge in GeSe"}, "standard_errors": {}, "definitions": {"valence_offset_eV": "The film's valence edge less the substrate's.", "conduction_offset_eV": "The film's conduction edge less the substrate's.", "work_of_separation_J_per_m2": "The energy to part the interface into two relaxed slabs, with the film still strained.", "shortest_distance_across_A": "The shortest distance between an atom of the substrate and one of the film.", "interface_dipole_eV": "How far joining raises the film's levels against the substrate's, from where a common vacuum level puts them."}, "search": ["the learned potential PET-MAD, with D3's dispersion, relaxed 32 placings, and has a work of separation of 0.66 J/m² for this one", "GeSe ends, before relaxing and in one cell of its face, in GeSe, GeSe at 2.6 Å", "Si₂CN₄ ends, before relaxing and in one cell of its face, in SiN, CN₂ at 0.7 Å, SiN at 1.3 Å, SiN at 2.8 Å"], "other_endings": [], "bonding": "shortest distance across 1.95 Å (N–Ge, the film's atom first); contacts within 1.17 times their covalent radii and 0.7 Å of both atoms' shortest: N–Ge 2.9 per nm² at 1.95–1.99 Å, Si–Se 2.9 per nm² at 2.34–2.38 Å", "structure": {"cell_A": [[-7.571, 0.0, 0.0], [-3.785, -9.142, 0.0], [0.0, 0.0, 57.6]], "symbols": "Ge Se Se Ge Ge Se Se Ge Ge Se Se Ge Ge Se Se Ge Ge Se Se Ge Ge Se Se Ge Ge Se Se Ge Ge Se Se Ge Ge Se Se Ge Ge Se Se Ge Ge Se Se Ge Ge Se Se Ge Ge Se Se Ge Ge Se Se Ge Ge Se Se Ge Ge Se Se Ge Ge Se Se Ge Ge Se Se Ge Ge Se Se Ge Ge Se Se Ge N Si N C N Si N N Si N C N Si N N Si N C N Si N N Si N C N Si N N Si N C N Si N N Si N C N Si N N Si N C N Si N N Si N C N Si N N Si N C N Si N N Si N C N Si N N Si N C N Si N N Si N C N Si N N Si N C N Si N N Si N C N Si N", "substrate_atoms": 80, "positions_from_the_learned_potential_A": [[-4.74, -1.75, 6.57], [-6.63, -0.03, 6.79], [-4.73, -2.31, 9.05], [-6.63, -4.02, 9.26], [-4.73, -0.53, 12.09], [-6.62, -2.23, 12.36], [-4.73, -4.52, 14.59], [-6.62, -2.82, 14.85], [-4.73, -1.75, 17.54], [-6.62, -0.05, 17.81], [-4.73, -2.34, 20.04], [-6.62, -4.04, 20.31], [-4.73, -0.53, 22.99], [-6.62, -2.23, 23.26], [-4.73, -4.52, 25.49], [-6.62, -2.82, 25.76], [-4.76, -1.58, 28.67], [-10.42, -9.0, 28.68], [-4.66, -2.12, 31.2], [-6.43, -4.1, 31.58], [-0.95, -1.75, 6.57], [-2.84, -0.03, 6.79], [-8.52, -2.31, 9.05], [-2.84, -4.02, 9.26], [-0.95, -0.53, 12.09], [-2.84, -2.23, 12.36], [-8.52, -4.52, 14.59], [-2.84, -2.82, 14.85], [-0.95, -1.75, 17.54], [-2.84, -0.05, 17.81], [-8.52, -2.34, 20.04], [-2.84, -4.04, 20.31], [-0.95, -0.53, 22.99], [-2.84, -2.23, 23.26], [-8.52, -4.52, 25.49], [-2.84, -2.82, 25.76], [-0.89, -1.28, 27.98], [-6.62, -8.93, 28.8], [-8.23, -2.23, 31.73], [-2.92, -3.91, 31.41], [-4.74, -6.32, 6.57], [-6.63, -4.61, 6.79], [-4.73, -6.88, 9.05], [-6.63, -8.59, 9.26], [-4.73, -5.1, 12.09], [-6.62, -6.81, 12.36], [-4.73, -9.09, 14.59], [-6.62, -7.39, 14.85], [-4.73, -6.33, 17.54], [-6.62, -4.62, 17.81], [-4.73, -6.91, 20.04], [-6.62, -8.61, 20.31], [-4.73, -5.1, 22.99], [-6.62, -6.81, 23.26], [-4.73, -9.09, 25.49], [-6.62, -7.39, 25.76], [-4.78, -5.75, 28.04], [-6.66, -4.32, 28.59], [-4.86, -6.65, 31.51], [-6.82, -8.42, 31.31], [-8.52, -6.32, 6.57], [-2.84, -4.61, 6.79], [-8.52, -6.88, 9.05], [-10.41, -8.59, 9.26], [-8.52, -5.1, 12.09], [-2.84, -6.81, 12.36], [-8.52, -9.09, 14.59], [-10.41, -7.39, 14.85], [-8.52, -6.33, 17.54], [-2.84, -4.62, 17.81], [-8.52, -6.91, 20.04], [-10.41, -8.61, 20.31], [-8.52, -5.1, 22.99], [-2.84, -6.81, 23.26], [-8.52, -9.09, 25.49], [-10.41, -7.39, 25.76], [-8.51, -6.11, 28.63], [-2.76, -4.29, 28.88], [-8.48, -6.58, 31.1], [-10.7, -8.63, 31.75], [-4.14, -6.34, 51.03], [-3.23, -7.58, 50.54], [-9.15, -7.65, 50.65], [-8.04, -7.16, 50.56], [-6.91, -6.78, 50.48], [-5.42, -6.05, 50.0], [-3.91, -8.93, 49.74], [-5.04, -6.71, 48.4], [-4.74, -8.42, 48.27], [-2.41, -0.13, 48.05], [-9.25, -4.93, 47.8], [-2.82, -5.21, 47.57], [-4.44, -5.63, 47.2], [-11.14, -8.8, 47.04], [-4.48, -6.49, 45.69], [-3.49, -7.91, 45.54], [-9.4, -7.69, 45.2], [-8.3, -7.22, 45.03], [-7.19, -6.79, 44.87], [-5.69, -6.1, 44.49], [-4.1, -8.97, 44.33], [-5.04, -6.69, 43.0], [-4.75, -8.39, 42.84], [-6.24, -9.09, 42.47], [-9.25, -4.95, 42.3], [-2.78, -5.42, 42.13], [-4.43, -5.62, 41.79], [-11.11, -8.77, 41.64], [-4.48, -6.49, 40.28], [-3.49, -7.91, 40.13], [-9.4, -7.69, 39.79], [-8.3, -7.22, 39.62], [-7.19, -6.79, 39.46], [-5.69, -6.1, 39.08], [-4.1, -8.97, 38.92], [-5.05, -6.69, 37.57], [-4.77, -8.39, 37.44], [-2.48, -0.01, 37.13], [-9.29, -4.85, 36.93], [-2.89, -5.09, 36.78], [-4.46, -5.57, 36.39], [-11.14, -8.77, 36.24], [-4.41, -6.44, 34.86], [-3.41, -7.84, 34.79], [-9.35, -7.34, 34.58], [-8.19, -7.18, 34.31], [-7.0, -7.08, 34.06], [-5.64, -6.11, 33.69], [-3.84, -8.91, 33.54], [-6.03, -1.77, 51.03], [-5.13, -3.01, 50.54], [-3.47, -3.08, 50.65], [-2.36, -2.59, 50.56], [-1.23, -2.21, 50.48], [-7.32, -1.48, 50.0], [-5.8, -4.36, 49.74], [-6.94, -2.14, 48.4], [-6.63, -3.85, 48.27], [-8.09, -4.7, 48.05], [-3.57, -0.36, 47.8], [-4.72, -0.64, 47.57], [-6.34, -1.06, 47.2], [-5.46, -4.22, 47.04], [-6.37, -1.92, 45.69], [-5.38, -3.34, 45.54], [-3.73, -3.12, 45.2], [-2.62, -2.65, 45.03], [-1.51, -2.22, 44.87], [-7.58, -1.53, 44.49], [-5.99, -4.4, 44.33], [-6.93, -2.12, 43.0], [-6.64, -3.82, 42.84], [-8.14, -4.52, 42.47], [-3.57, -0.38, 42.3], [-4.67, -0.85, 42.13], [-6.32, -1.05, 41.79], [-5.43, -4.2, 41.64], [-6.37, -1.92, 40.28], [-5.38, -3.34, 40.13], [-3.73, -3.12, 39.79], [-2.62, -2.65, 39.62], [-1.51, -2.22, 39.46], [-7.58, -1.53, 39.08], [-5.99, -4.4, 38.92], [-6.95, -2.13, 37.59], [-6.66, -3.83, 37.44], [-8.11, -4.64, 37.08], [-3.62, -0.32, 36.88], [-4.74, -0.67, 36.59], [-6.37, -1.06, 36.36], [-5.5, -4.21, 36.2], [-6.55, -1.98, 34.85], [-5.53, -3.36, 34.69], [-3.91, -2.86, 34.38], [-2.85, -2.32, 34.53], [-1.77, -1.79, 34.69], [-7.89, -1.42, 33.89], [-6.02, -4.46, 33.49]], "relaxed_positions_A": [[-4.74, -1.75, 6.57], [-6.63, -0.03, 6.79], [-4.73, -2.31, 9.05], [-6.63, -4.02, 9.26], [-4.73, -0.53, 12.09], [-6.62, -2.23, 12.36], [-4.73, -4.52, 14.59], [-6.62, -2.82, 14.85], [-4.73, -1.75, 17.54], [-6.62, -0.05, 17.81], [-4.73, -2.34, 20.04], [-6.62, -4.04, 20.31], [-4.73, -0.53, 22.99], [-6.62, -2.23, 23.26], [-4.73, -4.52, 25.49], [-6.62, -2.82, 25.76], [-4.77, -1.63, 28.61], [-10.41, -9.04, 28.63], [-4.68, -2.14, 31.16], [-6.44, -4.1, 31.56], [-0.95, -1.75, 6.57], [-2.84, -0.03, 6.79], [-8.52, -2.31, 9.05], [-2.84, -4.02, 9.26], [-0.95, -0.53, 12.09], [-2.84, -2.23, 12.36], [-8.52, -4.52, 14.59], [-2.84, -2.82, 14.85], [-0.95, -1.75, 17.54], [-2.84, -0.05, 17.81], [-8.52, -2.34, 20.04], [-2.84, -4.04, 20.31], [-0.95, -0.53, 22.99], [-2.84, -2.23, 23.26], [-8.52, -4.52, 25.49], [-2.84, -2.82, 25.76], [-0.87, -1.34, 27.98], [-6.61, -8.99, 28.78], [-8.26, -2.23, 31.71], [-2.93, -3.93, 31.42], [-4.74, -6.32, 6.57], [-6.63, -4.61, 6.79], [-4.73, -6.88, 9.05], [-6.63, -8.59, 9.26], [-4.73, -5.1, 12.09], [-6.62, -6.81, 12.36], [-4.73, -9.09, 14.59], [-6.62, -7.39, 14.85], [-4.73, -6.33, 17.54], [-6.62, -4.62, 17.81], [-4.73, -6.91, 20.04], [-6.62, -8.61, 20.31], [-4.73, -5.1, 22.99], [-6.62, -6.81, 23.26], [-4.73, -9.09, 25.49], [-6.62, -7.39, 25.76], [-4.8, -5.77, 28.11], [-6.68, -4.35, 28.56], [-4.91, -6.66, 31.47], [-6.82, -8.5, 31.29], [-8.52, -6.32, 6.57], [-2.84, -4.61, 6.79], [-8.52, -6.88, 9.05], [-10.41, -8.59, 9.26], [-8.52, -5.1, 12.09], [-2.84, -6.81, 12.36], [-8.52, -9.09, 14.59], [-10.41, -7.39, 14.85], [-8.52, -6.33, 17.54], [-2.84, -4.62, 17.81], [-8.52, -6.91, 20.04], [-10.41, -8.61, 20.31], [-8.52, -5.1, 22.99], [-2.84, -6.81, 23.26], [-8.52, -9.09, 25.49], [-10.41, -7.39, 25.76], [-8.54, -6.18, 28.62], [-2.76, -4.33, 28.89], [-8.59, -6.74, 31.08], [-10.78, -8.65, 31.65], [-4.13, -6.33, 51.01], [-3.23, -7.57, 50.53], [-9.14, -7.64, 50.63], [-8.03, -7.15, 50.55], [-6.9, -6.77, 50.47], [-5.41, -6.04, 49.99], [-3.9, -8.92, 49.73], [-5.03, -6.7, 48.39], [-4.73, -8.41, 48.26], [-2.4, -0.12, 48.04], [-9.24, -4.92, 47.79], [-2.81, -5.21, 47.55], [-4.43, -5.62, 47.19], [-11.13, -8.79, 47.02], [-4.47, -6.48, 45.68], [-3.48, -7.9, 45.53], [-9.39, -7.69, 45.19], [-8.29, -7.21, 45.02], [-7.18, -6.79, 44.86], [-5.68, -6.09, 44.48], [-4.09, -8.97, 44.31], [-5.03, -6.68, 42.99], [-4.74, -8.38, 42.83], [-6.23, -9.09, 42.46], [-9.24, -4.94, 42.29], [-2.77, -5.41, 42.12], [-4.42, -5.62, 41.78], [-11.1, -8.76, 41.63], [-4.47, -6.48, 40.27], [-3.48, -7.9, 40.12], [-9.39, -7.69, 39.78], [-8.29, -7.21, 39.61], [-7.18, -6.79, 39.45], [-5.68, -6.09, 39.07], [-4.09, -8.97, 38.9], [-5.05, -6.68, 37.56], [-4.77, -8.39, 37.42], [-2.48, -0.02, 37.15], [-9.29, -4.85, 36.94], [-2.89, -5.08, 36.8], [-4.46, -5.57, 36.37], [-11.14, -8.77, 36.22], [-4.39, -6.43, 34.85], [-3.38, -7.83, 34.77], [-9.32, -7.31, 34.61], [-8.16, -7.16, 34.33], [-6.98, -7.05, 34.07], [-5.62, -6.1, 33.67], [-3.77, -8.9, 33.51], [-6.02, -1.76, 51.01], [-5.12, -3.0, 50.53], [-3.46, -3.07, 50.63], [-2.35, -2.58, 50.55], [-1.22, -2.2, 50.47], [-7.31, -1.47, 49.99], [-5.79, -4.35, 49.73], [-6.93, -2.13, 48.39], [-6.62, -3.84, 48.26], [-8.08, -4.69, 48.04], [-3.56, -0.35, 47.79], [-4.71, -0.63, 47.55], [-6.33, -1.05, 47.19], [-5.45, -4.22, 47.02], [-6.36, -1.91, 45.68], [-5.37, -3.33, 45.53], [-3.72, -3.11, 45.19], [-2.62, -2.64, 45.02], [-1.5, -2.21, 44.86], [-7.57, -1.52, 44.48], [-5.98, -4.39, 44.31], [-6.92, -2.11, 42.99], [-6.63, -3.81, 42.83], [-8.13, -4.51, 42.46], [-3.56, -0.37, 42.29], [-4.66, -0.84, 42.12], [-6.32, -1.05, 41.78], [-5.42, -4.19, 41.63], [-6.36, -1.91, 40.27], [-5.37, -3.33, 40.12], [-3.72, -3.11, 39.78], [-2.62, -2.64, 39.61], [-1.5, -2.21, 39.45], [-7.57, -1.52, 39.07], [-5.98, -4.39, 38.9], [-6.95, -2.13, 37.58], [-6.66, -3.83, 37.42], [-8.11, -4.66, 37.09], [-3.62, -0.32, 36.88], [-4.74, -0.66, 36.6], [-6.38, -1.06, 36.34], [-5.5, -4.2, 36.19], [-6.54, -1.97, 34.84], [-5.51, -3.35, 34.67], [-3.89, -2.84, 34.39], [-2.84, -2.28, 34.53], [-1.76, -1.73, 34.68], [-7.87, -1.4, 33.86], [-5.96, -4.44, 33.46]], "largest_force_eV_per_A": 0.049}, "notes_on_the_results": {"warnings": ["The calculated cell of GeSe differs in shape from its measured one by over 5%, so the fit and the strains may not be the real crystal's."]}, "run_times": ["structure search with the learned potential PET-MAD and D3 (178 atoms): 470 s on 16 vCPUs (Intel Xeon).", "r²SCAN+rVV10 potentials and edges of a bulk crystal in our DFT code, 2 runs (8 to 14 atoms): 5 to 7 s each on 16 vCPUs (AMD EPYC).", "HSE06 band edges of a bulk crystal in our DFT code, 2 runs (8 to 14 atoms): 10 to 16 s each on 16 vCPUs (AMD EPYC).", "r²SCAN+rVV10 relaxation of a slab in our DFT code, 3 runs (80 to 178 atoms): 48 to 335 s each on 16 vCPUs (AMD EPYC, Intel Xeon).", "r²SCAN+rVV10 single point of a slab in our DFT code, 3 runs (80 to 178 atoms): 35 to 430 s each on 16 vCPUs (AMD EPYC, Intel Xeon)."]}